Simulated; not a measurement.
{"formula": "Li2CaYF8", "space_group": "I-4", "property": "magnetic ground state among collinear orders", "method": {"name": "r²SCAN", "program": "dft", "known_error": "On oxides and halides that come out as metals without a U in our tests, it told rightly whether a magnet has a net moment or is an antiferromagnet in 25 of 44, and gave moments to 32 of 38 that have no magnetic order. Its competing phases and elements may have used any of our builds. Put on one zero, their energies agreed within 0.13 meV per atom in nine of ten, but about one magnetic run in fifty ended in another state."}, "notes": ["The moments are spins alone, and a site's is that within a sphere whose radius is about 0.4 of its atom's shortest bond.", "A label such as F1 counts that element's sites, in the structure's order.", "r²SCAN can give a metal moments that are too large, or that the real one lacks, and can choose the wrong order."], "caution": "Some of these results are doubtful; see the notes after them.", "structure": {"cell": {"a": 5.19, "c": 10.812}, "sites": [["Li", "2a", 0, 0, 0], ["Li", "2c", 0, 0.5, 0.25], ["Ca", "2b", 0, 0, 0.5], ["Y", "2d", 0, 0.5, 0.75], ["F", "8g", 0.1511, 0.2773, 0.9162], ["F", "8g", 0.1637, 0.7777, 0.3273]], "relaxed_in": "r²SCAN", "starting_structure": "a calculated one from the Alexandria database"}, "values": {"magnetic_order": "ferromagnetic", "kind_of_order_is_decided_in_this_method": false, "net_moment_μB_per_formula_unit": 1.0, "magnetisation_T": 0.08, "site_moments_μB": {"F1": 0.13, "F2": 0.11}, "spin_polarisation_at_fermi_level_percent": -100, "whole_band_gap_of_the_insulating_spin_eV": 9.25, "list_of_orders": [{"order": "parallel spins", "energy_meV_per_magnetic_atom": 0}, {"order": "no moments", "energy_meV_per_magnetic_atom": 12.9}]}, "ground_state": {"method": "r²SCAN", "program": "dft", "energy_above_hull_meV_per_atom": 79}, "notes_on_the_results": {"notes": ["By their coarse meshes of k-points, the list's energies can be several meV off.", "The polarisation is averaged over about 0.1 eV, and is negative since it favours the minority spin.", "The magnetic order is undecided, since a rougher run with opposed spins, which are slight within the atomic spheres, ended near or below parallel spins and wasn't followed up. The values are for the lowest of the other states.", "No state is clearly lower than this one, of those found from eight collinear starts. The list's distances and energies, per F, are from rougher runs with fewer k-points, on the structure relaxed from parallel spins. With the full k-points, and relaxed only where that promised a gain, the best other state lies 12.9 meV per F higher. One rougher run, whose opposed spins are slight within the atomic spheres, ended 3.3 meV per F above parallel spins, and isn't counted among the other states. So parallel spins may lead by less or not at all.", "The ground state's Fermi level lies less than 0.1 eV below a gap of about 8.8 eV, with 1 hole between them for every 12 atoms. It is a half-metal, with its gap in the majority spin. The crystal's carriers and moments are those of holes in its anions' p bands. A functional without exact exchange spreads such holes too far, and so can a hybrid on the same symmetric structure. A real crystal would probably trap them, on single anions or in bonds between two, and not be a magnetic metal."]}}